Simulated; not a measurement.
{"formula": "Cu2GaAlO4", "space_group": "P-3m1", "property": "point defect", "of": {"defect": "Ga vacancy"}, "method": {"name": "r²SCAN supercell at one k-point, searched from several starting structures in PBEsol, corrected for its size, and set against HSE06's band edges", "program": "VASP 6.6.1, with our DFT code for the band edges and the permittivity, and pydefect 0.10.1 for the correction", "known_error": "This sort of defect wasn't checked systematically, but donors' levels deeper than 0.1 eV were 0.4 eV from measured ones on average, and anion vacancies' 0.6 eV, and localised holes were up to 0.8 eV too deep; formation energies were 0.5 eV off for Schottky and Frenkel pairs, nearly all in halides, and a like calculation of neutral oxygen vacancies was 0.8 eV off."}, "notes": ["Charges from +1 to −3 were calculated, in a supercell of 96 atoms whose images lie 10.1 Å apart. There, at one mean-value k-point, away from Γ, VASP relaxed 23 defect structures with PBEsol, and then, with r²SCAN, the best at each charge that the defect held. A relaxation stops, often at its first step in the second functional, once it is predicted to gain under 4 meV more in the first or 8 meV in the second, and that gain is counted. One that runs out of steps may have up to 50 meV left. The size correction (after Kumagai and Oba) uses a static permittivity of 6.8 to 10.7 by axis.", "At a charge of −1 or above, the vacancy's holes can bond the anions around it in many ways. So further starting structures brought those anions together, or moved one towards the empty site. The most promising new structures, if any, were also relaxed in r²SCAN, and count where it finds them clearly lower. A still lower one isn't ruled out.", "The remaining notes are on the crystal's structure and ground state.", "r²SCAN binds monovalent Cu in oxides too weakly against divalent Cu and the metal, by about 0.1 eV for each Cu atom in our test against measurement. So it makes Cu₂O unstable against CuO and Cu, though the real one is stable.", "r²SCAN puts Cu's and Ag's filled d levels too high, so such a compound's gap is typically 0.8 to 1.5 eV too narrow, and can close."], "caution": "Some of these results are doubtful; see the notes after them.", "values": {"host_band_gap_eV": 2.89, "stable_charges": [-1, -2, -3], "further_charges_may_be_stable": true, "transition_levels": [{"charges": "-1/-2", "above_valence_band_eV": null, "below_conduction_band_eV": null}, {"charges": "-2/-3", "above_valence_band_eV": 1.2, "below_conduction_band_eV": 1.69}], "formation_energy_with_fermi_level_at_valence_band_top_eV": {"-1": null, "-2": 5.88, "-3": 7.08}, "formation_energy_with_fermi_level_in_mid_gap_eV": 2.75, "growth_for_these_energies": {"favours_the_defect": "most", "chemical_potentials_from_elements_at_0_K_eV": {"Ga": -3.05}, "in_equilibrium_with": ["the phases into which the crystal would decompose, in its place", "solid CuGaO₂ from the Materials Project", "solid CuO from the Materials Project", "solid Ga₂O₃ from the Materials Project"]}, "opposite_growth": {"chemical_potentials_from_elements_at_0_K_eV": {"Ga": -2.76}, "in_equilibrium_with": ["the phases into which the crystal would decompose, in its place", "elemental Cu", "solid CuGaO₂ from the Materials Project", "solid Ga₂O₃ from the Materials Project"], "adds_to_formation_energy_eV": 0.29}, "unpaired_electrons": {"-2": 1, "-3": 0}}, "structure": {"cell": {"a": 2.905, "c": 11.375}, "sites": [["Cu", "2d", "1/3", "2/3", 0.2534], ["Ga", "1a", 0, 0, 0], ["Al", "1b", 0, 0, 0.5], ["O", "2d", "1/3", "2/3", 0.0905], ["O", "2d", "1/3", "2/3", 0.4167]], "relaxed_in": "r²SCAN", "starting_structure": "a calculated one from the Open Quantum Materials Database"}, "ground_state": {"method": "r²SCAN", "program": "our DFT code", "energy_above_hull_meV_per_atom": 10, "magnetic_order": "none"}, "notes_on_the_results": {"notes": ["Aligned by the mean electrostatic potential, HSE06's valence-band top lies 0.84 eV below r²SCAN's, and its conduction-band bottom 0.31 eV above r²SCAN's, whose gap is 1.74 eV with the supercell's settings. Unless it is said below, a deep level stays put while those edges move, so its depth changes by that edge's shift.", "The level (−1/−2) isn't given: a further hole may well be held like the one before it, but this method can't show how deeply. At the level (−2/−3) the hole is localised on a single Cu (one with 2 O neighbours), though it is at the point of spreading. Its energy is taken from the orbital that it empties, in the distorted cell with that orbital filled, since r²SCAN would spread it out, and moves with the valence-band top from r²SCAN to HSE06. In our tests holes that spread this far over their neighbours came out 0.2 to 0.3 eV too deep in a cell of the usual size. It isn't known whether the defect can turn positive.", "At a charge of −3, its 6 nearest O (at first 1.97 Å away) move about 0.15 Å outwards. At a charge of −2 the defect has the localised hole. 27% of its orbital is on one Cu, with 28% in all on four more Cu, up to 5.0 Å away. The first Cu's 2 bonds to O, of 1.79 to 1.87 Å, shorten by 0.02 Å. Farther out, two Ga at 3.28 Å move most, by 0.06 Å.", "These energies put the crystal 10 meV per atom above its competing phases of other formulas, which is within the functional's error, so it is taken as level with them, which narrows the chemical potentials' range or fixes them.", "The following capture's numbers are only for information, and aren't settled, since the carrier is loosely trapped, and in GaN such a one's emission came out 0.8 eV too low. At a charge of −2 the defect can capture an electron from the conduction-band bottom, which frees 1.69 eV. The atoms then move, by 1.2 amu^½ Å in mass-weighted distance, and give 0.29 eV to phonons, so the emission peaks at 1.40 eV. Of that relaxation, 0.15 eV is the correction for the cell's size, mostly for the ions' polarisation beyond it. The motion and its forces are only those within the cell. By the forces that set off that motion, the phonons' mean energy is 70 meV, and so the Huang–Rhys factor is 4.1. That makes the band 0.33 eV wide at half its height in the cold, and 0.36 eV at 300 K. The two states' parabolas cross 1.7 eV up, which is the classical barrier to capture without light. Any error in HSE06's gap passes into these energies.", "These further numbers aren't settled. A state at a charge of −1 isn't counted, since this method can't put a further, loosely held hole on the same footing as the trapped first one. If it is counted, then by r²SCAN's own states, at −1, −2 and −3, without the trapped one, (−1/−2) lies 0.59 eV above the valence-band top. A carrier in a wide orbital is counted from its band edge there, and moves with it from r²SCAN to HSE06. The energy of so spread a hole depends on the cell. At its one k-point, the perfect crystal's highest filled level lies 0.01 eV below the valence-band top.", "With the Fermi level at the valence-band top, Cu on Ga's site and a distant vacancy of Cu together cost 3.2 eV less, so there this vacancy may turn into such a pair. Whether a charge more positive than −1 is stable isn't known, since that turns on an energy that this method can't give.", "These numbers aren't settled, and are only for information. With the Fermi level at the valence-band top, the formation energy came out at 5.38 eV or less at a charge of 0 and 5.63 eV or less at −1. A bound isn't a run's energy, but that of the next charge with a weakly bound carrier added.", "O₂ is taken as no richer than at 1000 K and 1 bar, and all else is at 0 K. With the Fermi level less than 0.53 eV below the conduction-band bottom its energy is below zero, so it would form until it had pushed the Fermi level back.", "The size correction reaches 2.5 eV, so the energy at a charge of −3 is less sure. HSE06 often makes so wide a gap too narrow, by a few tenths of an eV or, in the widest, by over 2 eV, so levels may lie further from one edge or both than is given, and one just inside the true gap may be missed. The edges' error also passes into the formation energies of charged states, and of those with a shallow or localised carrier."]}, "run_times": {"this_property": ["Our DFT code, r²SCAN single point (8 atoms, 128 k-points): 5 s on 4 vCPUs (AMD EPYC).", "Our DFT code, HSE06 single point with band energies (8 atoms, 128 k-points, bands at 3 k-points): 24 s on 16 vCPUs (AMD EPYC).", "Our DFT code, r²SCAN single point with band energies (8 atoms, 300 k-points, bands at 4 k-points): 7 s on 4 vCPUs (AMD EPYC).", "Our DFT code, r²SCAN DFPT Γ-point phonons, permittivity and Born charges with their ground state (8 atoms, 225 k-points, further k-points of its own for the field's response): 20 s on 16 vCPUs (AMD EPYC).", "pydefect, finite-size charge corrections, 29 runs: 2 to 4 s each on 4 vCPUs (AMD EPYC), summing to 69 s.", "Its runs, timed or not, include those on the perfect crystal, and any on an element, but not those behind its hull of competing phases."]}}